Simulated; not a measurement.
{"formula": "C18H22N4O8", "space_group": "P-1", "property": "relaxed structure and formation energy", "method": {"name": "r²SCAN+rVV10", "program": "dft", "known_error": "On molecular and organic crystals with hydrogen in our tests, none with a Hubbard U, it put 14 formation energies 0.1 eV per atom below their measured enthalpies, and made volumes 5% too small, on average. Its competing phases and elements may have used any of our builds. Put on one zero, their energies agreed within 0.13 meV per atom in nine of ten, but about one magnetic run in fifty ended in another state."}, "notes": ["The hull is built from a list of measured and predicted phases of these elements, in the same method. Most of those were relaxed by a learned potential and then loosely by DFT, which in a few left the potential's cell as it was.", "The formation energy leaves out zero-point energy, which matters with so much hydrogen, and in our tests those of compounds rich in N–H bonds lay 0.06 to 0.19 eV per atom below their measured enthalpies.", "The cohesive energy is relative to free atoms, and not to free molecules.", "An organic compound can lie far above the hull and still keep, since its bonds change only over high barriers.", "The groups are judged by their atoms' distances, and leave out bonds to metals.", "A label such as C1 counts that element's sites, in the structure's order.", "The formation energy is relative to graphite, H₂ molecules, O₂ molecules and N₂ molecules.", "Our list of phases has no other structure of this formula, so none was compared.", "In a crystal of molecules, the gap in r²SCAN+rVV10 was typically 35 to 45% narrower than by G₀W₀ in our tests."], "structure": {"cell": {"a": 6.195, "b": 7.05, "c": 10.908, "alpha": 98.1, "beta": 95.22, "gamma": 103.58}, "sites": [["C", "2i", 0.0082, 0.4175, 0.1752], ["C", "2i", 0.0253, 0.3475, 0.2957], ["C", "2i", 0.0293, 0.9365, 0.1103], ["C", "2i", 0.0845, 0.2425, 0.5321], ["C", "2i", 0.1306, 0.7671, 0.5244], ["C", "2i", 0.1591, 0.7157, 0.6412], ["C", "2i", 0.179, 0.1065, 0.9564], ["C", "2i", 0.2383, 0.3503, 0.352], ["C", "2i", 0.2689, 0.2962, 0.4678], ["H", "2i", 0.0575, 0.8904, 0.1997], ["H", "2i", 0.1931, 0.5721, 0.9787], ["H", "2i", 0.2649, 0.1992, 0.6749], ["H", "2i", 0.2709, 0.8132, 0.4735], ["H", "2i", 0.3264, 0.1887, 0.9236], ["H", "2i", 0.327, 0.7208, 0.6822], ["H", "2i", 0.3315, 0.7078, 0.8733], ["H", "2i", 0.3807, 0.3976, 0.3029], ["H", "2i", 0.4346, 0.3009, 0.5113], ["H", "2i", 0.3755, 0.6901, 0.2324], ["H", "2i", 0.4578, 0.9176, 0.2365], ["O", "2i", 0.107, 0.2022, 0.6483], ["O", "2i", 0.1816, 0.5084, 0.1357], ["O", "2i", 0.4074, 0.081, 0.1291], ["O", "2i", 0.4837, 0.8102, 0.2788], ["N", "2i", 0.1913, 0.6162, 0.8932], ["N", "2i", 0.2103, 0.0427, 0.0668]], "relaxed_in": "r²SCAN+rVV10", "before_relaxation": {"source": "a measured one from the Crystallography Open Database", "space_group": "P-1", "cell": {"a": 6.409, "b": 7.372, "c": 11.064, "alpha": 96.13, "beta": 97.22, "gamma": 105.35}, "sites": [["C", "2i", 0.0025, 0.4137, 0.174], ["C", "2i", 0.019, 0.3472, 0.2957], ["C", "2i", 0.0291, 0.9413, 0.1104], ["C", "2i", 0.074, 0.2434, 0.5297], ["C", "2i", 0.131, 0.7606, 0.5275], ["C", "2i", 0.1585, 0.7095, 0.643], ["C", "2i", 0.1741, 0.102, 0.9576], ["C", "2i", 0.2235, 0.3474, 0.3537], ["C", "2i", 0.2517, 0.2942, 0.4683], ["H", "2i", 0.0466, 0.9003, 0.1867], ["H", "2i", 0.193, 0.58, 0.968], ["H", "2i", 0.227, 0.195, 0.67], ["H", "2i", 0.2516, 0.7982, 0.4878], ["H", "2i", 0.2937, 0.1735, 0.9274], ["H", "2i", 0.2979, 0.7128, 0.6807], ["H", "2i", 0.309, 0.694, 0.874], ["H", "2i", 0.3442, 0.3843, 0.314], ["H", "2i", 0.3898, 0.2924, 0.5048], ["H", "2i", 0.394, 0.69, 0.224], ["H", "2i", 0.473, 0.894, 0.234], ["O", "2i", 0.0952, 0.1994, 0.6452], ["O", "2i", 0.1702, 0.504, 0.1376], ["O", "2i", 0.4004, 0.0842, 0.1329], ["O", "2i", 0.4997, 0.8023, 0.2646], ["N", "2i", 0.1914, 0.6254, 0.8964], ["N", "2i", 0.2057, 0.0433, 0.0682]]}}, "values": {"formation_energy_eV_per_atom": -0.34, "energy_above_hull_meV_per_atom": 232, "cohesive_energy_eV_per_atom": 4.8, "band_gap_eV": 2.07, "gap_is_direct": false, "least_direct_gap_eV": 2.08, "density_g_per_cm3": 1.54, "volume_Å3_per_atom": 8.74, "magnetic_order": "none", "covalent_groups_of_non_metals_per_formula_unit": {"C7H7NO2": 2, "C4H4N2O2": 1, "H2O": 2}, "dimensions_of_bonding": 0, "is_polar": false, "nearest_neighbours_Å": {"H–O": 0.98, "H–N": 1.01, "C–H": 1.08, "C–O": 1.26, "O–N": 1.29, "C–C": 1.37}, "neighbours": {"C1": "1 O at 1.26 Å, 1 N at 1.34 Å and 1 C at 1.47 Å", "C2": "3 C (2 at 1.40 and 1 at 1.47 Å)", "C3 and C7": "1 H at 1.08 Å, 1 N at 1.36 Å and 1 C at 1.37 Å (N–C–C 121°)", "C4": "1 O at 1.34 Å and 2 C at 1.40 Å", "C5, C6, C8 and C9": "1 H at 1.08 Å and 2 C at 1.38 to 1.40 Å (C–C–C 120 to 121°)", "H1, H4, H5, H6, H8 and H9": "1 C at 1.08 Å", "H2 and H7": "1 N at 1.01 to 1.02 Å, facing 1 O at 1.83 to 1.93 Å (N–H···O 167 to 175°)", "H3 and H10": "1 O at 0.99 to 1.00 Å, facing 1 O at 1.61 to 1.69 Å (O–H···O 171 to 178°)", "H11": "1 O at 0.98 Å, facing 1 O at 1.81 Å (O–H···O 168°)", "O1": "1 H at 1.00 Å and 1 C at 1.34 Å", "O2": "1 C at 1.26 Å", "O3": "1 N at 1.29 Å", "O4": "2 H at 0.98 and 0.99 Å (105° apart)", "N1": "2 H at 1.01 and 1.02 Å (119° apart) and 1 C at 1.34 Å", "N2": "1 O at 1.29 Å and 2 C at 1.36 Å"}, "lowest_mixture_of_other_formulas": [{"formula": "(NH4)2CO3·H2O", "space_group": "Pnma", "share_of_atoms": 0.49, "formation_energy_eV_per_atom": -0.855, "structure_is_from": "OQMD"}, {"formula": "C", "share_of_atoms": 0.317}, {"formula": "NH3·H2O", "space_group": "Pbca", "share_of_atoms": 0.135, "formation_energy_eV_per_atom": -0.675}, {"formula": "H2O", "space_group": "R-3", "share_of_atoms": 0.058, "formation_energy_eV_per_atom": -1.067, "structure_is_from": "the Materials Project"}], "energy_above_that_mixture_meV_per_atom": 232}, "measured": ["Measured at an unlisted temperature: a = 6.409 Å, b = 7.372 Å, c = 11.064 Å, α = 96.13°, β = 97.22° and γ = 105.35° (Babu et al., Molecular Pharmaceutics, 2007; COD 1505212). The relaxed volume is 8.1% smaller. In the measured cell, the relaxed fractional coordinates put every atom but H within 0.21 Å of its measured place, and every H within 0.28 Å. A measured place of H is often rough, above all where it was found with X-rays, which hardly see H and put it too near the atom that it is bonded to."], "notes_on_the_results": {"notes": ["DFT reaches this structure both by itself and after a learned potential has taken the relaxation's first steps. No distortion of lower symmetry was looked for, except any that an order of spins or orbitals brings, so the crystal may be unstable against one.", "Its volume ends 8% smaller than in the measured structure from which it began. The calculation leaves out thermal and zero-point expansion.", "The strongest bonds, judged by their lengths, form separate C₇H₇O₂N, C₄H₄O₂N₂ and H₂O groups, and the shortest contact between those is H–O at 1.61 Å. Between atoms other than H it is O–O at 2.61 Å.", "No moments survive from a start with parallel spins.", "The band gap is indirect, from the zone-boundary point k = (0.5, 0, 0) to the zone-boundary point k = (0.5, 0, −0.5). At their nearest, the two edges' k-points lie 0.29 Å⁻¹ apart. The least direct gap lies at the zone-boundary point k = (0.5, 0, 0). Here k is in the reciprocal axes of the conventional cell."]}, "run_times": {"relaxation_and_ground_state": ["The learned potential PET-MAD, first guess at the structure, which DFT may not use (52 atoms): 34 s on 4 vCPUs (Intel Xeon).", "r²SCAN+rVV10 single point, 2 runs (52 atoms, 24 k-points, spin-polarised): 12 to 16 s each on 16 vCPUs (AMD EPYC).", "r²SCAN+rVV10 relaxation, 5 runs (52 atoms): from 11 s (24 k-points, 2 steps) to 23 s (24 k-points, 11 steps) on 16 vCPUs (AMD EPYC), summing to 86 s.", "r²SCAN+rVV10 single point with band energies, 2 runs (52 atoms, 24 k-points): 10 s (bands at 47 k-points) and 18 s (bands at 87 k-points) on 16 vCPUs (AMD EPYC).", "Together these used 40 vCPU-minutes."]}}